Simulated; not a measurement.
{"formula": "Cd3O2S", "space_group": "Cc", "property": "point defect", "of": {"defect": "interstitial O"}, "method": {"name": "r²SCAN supercell at one k-point, searched from several starting structures in PBEsol, relaxed in VASP, given its energies by single points in our DFT code, corrected for its size, and set against HSE06's band edges", "program": "VASP 6.6.1 for the supercells' structures, with our DFT code for their energies, our DFT code for the band edges and the permittivity, and pydefect 0.10.1 for the correction", "known_error": "This sort of defect wasn't checked systematically, but donors' levels deeper than 0.1 eV were 0.4 eV from measured ones on average, and anion vacancies' 0.6 eV; formation energies were 0.5 eV off for Schottky and Frenkel pairs, nearly all in halides, and a like calculation of neutral oxygen vacancies was 0.8 eV off. All those tests but the oxygen vacancies' had VASP's energies for the supercells, and not our DFT code's. The cells weren't relaxed again in our DFT code, which would usually change the energies only slightly. A capture's relaxation and emission peak are more sensitive to that."}, "notes": ["Charges from +2 to −2 were calculated, in a supercell of 48 atoms whose images lie 9.9 Å apart. There, at one mean-value k-point, away from Γ, VASP relaxed 18 defect structures with PBEsol, and then, with r²SCAN, the best at each charge that the defect held. A relaxation stops, often at its first step in the second functional, once it is predicted to gain under 4 meV more in the first or 8 meV in the second, and that gain is counted. One that runs out of steps may have up to 50 meV left. The size correction (after Kumagai and Oba) uses a static permittivity of 10.9 to 11.1 by axis, from our DFT code's perturbation theory with r²SCAN. That functional gives this crystal a direct gap of only 0.42 eV, so the permittivity is a rough one, from a coarse k-mesh that avoids the points of high symmetry.", "The remaining notes are on the crystal's structure and ground state.", "The gap of an oxide of Zn, Cd, In or tetravalent Sn in r²SCAN is often half the real one."], "caution": "Some of these results are doubtful; see the notes after them.", "structure": {"cell": {"a": 6.493, "b": 11.371, "c": 6.449, "beta": 108.76}, "sites": [["Cd", "4a", 0, 0.0804, 0], ["Cd", "4a", 0.0561, 0.2263, 0.5059], ["Cd", "4a", 0.0568, 0.3956, 0.0427], ["O", "4a", 0.4116, 0.2587, 0.6427], ["O", "4a", 0.4101, 0.4185, 0.1387], ["S", "4a", 0.4112, 0.0903, 0.1324]], "relaxed_in": "r²SCAN", "starting_structure": "a calculated one from the Alexandria database"}, "values": {"host_band_gap_eV": 1.14, "stable_charges": [2, 1, 0], "transition_levels": [{"charges": "+2/+1", "above_valence_band_eV": 0.17, "below_conduction_band_eV": 0.98}, {"charges": "+1/0", "above_valence_band_eV": 0.68, "below_conduction_band_eV": 0.46}], "formation_energy_with_fermi_level_at_valence_band_top_eV": {"+2": 1.23, "+1": 1.4, "0": 2.08}, "formation_energy_with_fermi_level_in_mid_gap_eV": 1.97, "growth_for_these_energies": {"favours_the_defect": "most", "chemical_potentials_from_elements_at_0_K_eV": {"O": -1.9}, "in_equilibrium_with": ["the phases into which the crystal would decompose, in its place", "solid CdO from the Materials Project", "solid CdS from the Materials Project", "solid Cd₃O₂(SO₄) from OQMD"]}, "opposite_growth": {"chemical_potentials_from_elements_at_0_K_eV": {"O": -2.51}, "in_equilibrium_with": ["the phases into which the crystal would decompose, in its place", "elemental Cd", "solid CdO from the Materials Project"], "adds_to_formation_energy_eV": 0.61}, "unpaired_electrons": {"+2": 2, "+1": 1, "0": 0}, "capture_of_a_carrier": {"charge_before": 0, "captures": "hole", "zero_phonon_line_eV": 0.68, "relaxation_energy_eV": null, "mean_phonon_energy_meV": null, "huang_rhys_factor": null, "classical_barrier_to_nonradiative_capture_eV": null, "emission_peak_if_radiative_eV": null, "emission_width_at_300_K_eV": null}}, "ground_state": {"method": "r²SCAN", "program": "our DFT code", "energy_above_hull_meV_per_atom": 88, "magnetic_order": "none"}, "notes_on_the_results": {"notes": ["Aligned by the mean electrostatic potential, HSE06's valence-band top lies 0.50 eV below r²SCAN's, and its conduction-band bottom 0.24 eV above r²SCAN's, whose gap is 0.41 eV with the supercell's settings. Unless it is said below, a deep level stays put while those edges move, so its depth changes by that edge's shift.", "The formation energies and levels are from single points in our DFT code with r²SCAN, at the same k-point, on the structures that VASP relaxed: the perfect cell's and the defect's at charges of +2, +1, 0, −1 and −2. The elements' energies are our DFT code's too, as the chemical potentials are. The structures, the spins, the orbitals that decide which states count and the relaxation that follows a capture are VASP's. So are r²SCAN's own gap and band edges above.", "At a charge of 0, it has 1 S at 1.65 Å. At a charge of +1, with one unpaired electron and 71% of the atoms' spin on one O and one S, it has 1 S at 1.57 Å. At a charge of +2, with two unpaired electrons and 74% of the atoms' spin on one S and one O, it has 1 S at 1.51 Å, and one S atom has moved 0.9 Å away from it.", "These energies put the crystal 88 meV per atom above its competing phases of other formulas, so it is taken as level with them, which narrows the chemical potentials' range or fixes them. From its element at 0 K, whatever else that would form, it costs 1.90 eV less.", "At a charge of 0 the defect can capture a hole from the valence-band top, which frees 0.68 eV. The energy that the atoms then give to phonons is uncertain, since before they move the captured carrier may lie partly in a band, so it isn't given, and nor is what follows from it. Any error in HSE06's gap passes into these energies.", "That near the valence-band top, and at so high a charge, (+2/+1) may not lie in the gap at all, given the error of the correction for the cell's size.", "With the Fermi level at the valence-band top, the formation energy is 4.85 eV at a charge of −1 and 6.52 eV at −2. By these runs those charges are never stable, and in a larger cell the defect may not keep them.", "O₂ is taken as no richer than at 1000 K and 1 bar, and all else is at 0 K. No growth is in equilibrium with so unstable a crystal. Its own atoms' chemical potentials are on average 0.09 eV higher than those that are used, and one element's may be many times that, which would shift the formation energies, but not the levels.", "The level (+2/+1) lies inside r²SCAN's own valence band, and would leave the gap if it moved with that edge to HSE06's. Each charge's spin was chosen at a k-point that splits degenerate levels, and in PBEsol unless another came close there, so a higher one may be the true one. Only its likeliest places were calculated, so a lower one may have been missed. Only the nearest neighbours are listed, so longer bonds may be left out."]}, "run_times": {"this_property": ["Our DFT code, r²SCAN single point, 7 runs: from 7 s (12 atoms, 36 k-points) to 1.9 min (49 atoms, 1 k-point, spin-polarised, charged cell) on 4 vCPUs, summing to 8.0 min.", "Our DFT code, HSE06 single point (12 atoms, 80 k-points): 84 s on 16 vCPUs (Intel Xeon).", "Our DFT code, r²SCAN single point with band energies (12 atoms, 100 k-points, bands at 4 k-points): 21 s on 4 vCPUs (Intel Xeon 6975P-C).", "Our DFT code, r²SCAN DFPT permittivity and Born charges with their ground state (12 atoms, 36 k-points): 15 min on 4 vCPUs (Intel Xeon Platinum 8488C).", "Our DFT code, r²SCAN DFPT Γ-point phonons with their ground state (12 atoms, 36 k-points): 75 min on 4 vCPUs (Intel Xeon 6975P-C).", "pydefect, finite-size charge corrections, 19 runs: 2 to 4 s each on 4 vCPUs, summing to 47 s.", "Its runs, timed or not, include those on the perfect crystal, and any on an element, but not those behind its hull of competing phases."]}}